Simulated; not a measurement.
{"formula": "La5In4Al", "space_group": "P4/mmm", "property": "orbital make-up of the electronic states", "method": {"name": "r²SCAN, with Löwdin's projections of the states", "program": "our DFT code", "known_error": "In our tests on 61 crystals, our DFT code and VASP agreed within 0.05 eV on a centre and 1 point on a share nine times in ten, but another choice of orbitals often changes a share by 10 to 60% of itself, and typically moves a centre by 0.1 eV, or by 0.3 for an early metal's d and 0.7 for a metal's p."}, "notes": ["Our DFT code projects the states on free atoms' orbitals, made orthogonal by Löwdin's method, and our own script averages over energy, so counts and shares are approximate.", "A shell's centre is the mean energy of the middle 80% of its filled states, over all its element's atoms, and its marks are the means around their 10% and 90% points. Its count includes its share of the bonds, so a formally empty shell has one too.", "Energies are from the Fermi level, and states are counted down to −12 eV, or −17 for La 5d, In 5s, In 5p and Al 3p. A shell may have gaps between its marks, so its centre is a mean and needn't be a level. Weight in a distant band can pull a mark far out, and the centre too.", "Densities of states are of both spins, and are converged to about 5%, except beside narrow peaks and in dips. Those at the Fermi level are averaged over about 0.1 eV, so beside a steep edge they take in its tail.", "The rest of the states lies in shells that aren't named, such as most elements' outer s, or in no orbital, as between the atoms. Most metals' empty p shells aren't projected on, so their neighbours' counts and shares take in part of that weight.", "The d shell of La is wide enough to take in part of the neighbours' states, so its weight in the filled states and at the Fermi level can be too high.", "The f shell of La is empty in the free atom, so its count is mixed in from other states, and its weight in the filled states and at the Fermi level depends much on the projection.", "These states are calculated without spin–orbit coupling, which would split In 5p."], "structure": {"cell": {"a": 3.91, "c": 19.834}, "sites": [["La", "1a", 0, 0, 0], ["La", "2g", 0, 0, 0.2042], ["La", "2g", 0, 0, 0.4066], ["In", "2h", 0.5, 0.5, 0.1022], ["In", "2h", 0.5, 0.5, 0.3054], ["Al", "1d", 0.5, 0.5, 0.5]], "relaxed_in": "r²SCAN", "starting_structure": "a calculated one from the Alexandria database"}, "values": {"filled_shells": {"La 5d": {"electrons_per_atom": 2.2, "centre_eV": -1.78, "lower_mark_eV": -5.2, "upper_mark_eV": -0.3}, "La 4f": {"electrons_per_atom": 0.1, "centre_eV": -1.0, "lower_mark_eV": -3.2, "upper_mark_eV": -0.2}, "In 5s": {"electrons_per_atom": 1.2, "centre_eV": -5.35, "lower_mark_eV": -6.2, "upper_mark_eV": -3.6}, "In 5p": {"electrons_per_atom": 1.9, "centre_eV": -1.46, "lower_mark_eV": -3.6, "upper_mark_eV": -0.4}, "Al 3p": {"electrons_per_atom": 1.9, "centre_eV": -1.53, "lower_mark_eV": -3.3, "upper_mark_eV": -0.5}}, "states_at_the_fermi_level_per_eV_per_atom": 0.4, "mean_states_per_eV_per_atom_in_ranges_from_the_fermi_level": {"−1.5 to 0 eV": 0.76, "−0.3 to 0 eV": 0.64, "0 to 0.3 eV": 0.32, "0 to 1.5 eV": 1.21}, "shares_at_the_fermi_level_percent": {"La 5d": 64, "In 5p": 19, "La 4f": 7, "Al 3p": 4, "In 5s": 3, "the rest": 3}, "states_at_the_fermi_level_per_eV_per_atom_of_its_element": {"La 5d": 0.51, "La 4f": 0.052, "In 5s": 0.033, "In 5p": 0.19, "Al 3p": 0.15}}, "ground_state": {"method": "r²SCAN", "program": "our DFT code", "energy_above_hull_meV_per_atom": 34, "magnetic_order": "none"}, "notes_on_the_results": {"notes": ["Within 1.5 eV of the Fermi level the density of states, per eV and atom and averaged over about 0.1 eV, is highest (2.08) at +0.80 eV. Within 1.5 eV of the Fermi level it is lowest (0.33) at +0.20 eV."]}, "run_times": {"this_property": ["Our DFT code, r²SCAN single point with density of states (10 atoms, 243 k-points, 1,156-point k-mesh for the density of states): 20 s on 16 vCPUs (AMD EPYC)."]}}